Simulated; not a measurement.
{"formula": "BiRhSe", "space_group": "P2_13", "property": "lattice thermal conductivity", "of": {"temperature_K": 300}, "method": {"name": "the phonons' Boltzmann equation with three-phonon, four-phonon and isotope scattering, and wave-like tunnelling between branches, on forces from r²SCAN", "program": "The DFT code, phono3py 4.13 and FourPhonon 1.3, with our own scripts for the force constants", "known_error": "In our test of r²SCAN near 300 K on 44 crystals that are bonded in three dimensions, it lay typically 13% above single crystals' measured values and 50% above polycrystals', and one in ten was off by a factor of 2."}, "notes": ["The crystal is taken as perfectly ordered, and any mixing of its elements on one kind of site, as in a solid solution, would usually lower the conductivity, and greatly if their masses differ widely.", "The conductivity is a mean over directions, for the perfect lattice as it is at 0 K, whether or not that survives to this temperature.", "The force constants were fitted to the forces in 90 randomly displaced supercells, with Born charges found by perturbation theory with r²SCAN.", "The strongest bonds set the cubic forces' share, which says little of a loosely held atom.", "The carriers' medians are weighted by the heat that each mode carries, and that of the free path needn't be the product of the other two. These medians follow whichever modes still carry the heat, so more scattering can raise them.", "Branches are counted from the lowest at each wavevector.", "The phonons' mesh has 729 wavevectors, and a listed mode's share of the heat is that of all its equivalent wavevectors together. The modes nearest Γ also stand for the longer waves that the mesh misses, so their shares, and those of the lowest frequencies, depend on the mesh.", "Tunnelling between branches is in the conductivity, and is left out of the shares of the heat and of the medians.", "The grains' walls are taken to scatter every phonon.", "Wavevectors q are in the reciprocal axes of the conventional cell.", "The vibrations are calculated without spin–orbit coupling, which can shift them with such heavy atoms.", "The remaining notes are on the crystal's structure and ground state.", "Without spin–orbit coupling, the gap in r²SCAN of a compound of Pb, Bi or Po can be far wider than the real one, as it is in PbTe and Bi₂Te₃.", "With spin–orbit coupling a gap in r²SCAN is usually too narrow, so it needn't be nearer the real one than the gap without."], "structure": {"cell": {"a": 6.34}, "sites": [["Bi", "4a", 0.371, 0.371, 0.371], ["Rh", "4a", 0.0125, 0.0125, 0.0125], ["Se", "4a", 0.622, 0.622, 0.622]], "relaxed_in": "r²SCAN", "starting_structure": "a calculated one from the Materials Project"}, "values": {"conductivity_W_per_m_K": 10, "isotopically_pure_conductivity_W_per_m_K": 11, "conductivity_in_100_nm_grains_W_per_m_K": 5.3, "frequency_below_which_heat_is_carried_in_100_nm_grains_cm-1": {"50%": 61, "90%": 154}, "percent_of_heat_by_the_lowest_three_branches_in_100_nm_grains": 65, "lattice_thermal_diffusivity_mm2_per_s": 5.6, "isochoric_heat_capacity_MJ_per_m3_K": 1.86, "heat_carriers": {"median_free_path_nm": 100, "median_speed_km_per_s": 2.2, "median_lifetime_ps": 42, "percent_of_heat_capacity_that_carries_half_the_heat": 1.6}, "frequency_below_which_heat_is_carried_cm-1": {"50%": 49, "90%": 93}, "percent_of_heat_by_frequency_cm-1": {"0 to 20": 7, "20 to 40": 28, "40 to 60": 31, "60 to 80": 19, "80 to 100": 6, "100 to 120": 1, "120 to 140": 0, "140 to 160": 3, "over 160": 4}, "percent_of_heat_by_branch": {"1": 28, "2": 28, "3": 23, "4": 5, "5": 3, "6": 1, "7 to 36": 11}, "modes_that_carry_the_most_heat": [{"branch": 3, "at": "q = (1/9, 0, 0)", "equivalent_wavevectors": 6, "frequency_cm-1": 27, "speed_km_per_s": 4.5, "lifetime_ps": 120, "percent_of_heat": 5.6}, {"branch": 3, "at": "q = (1/9, 1/9, 0)", "equivalent_wavevectors": 12, "frequency_cm-1": 35, "speed_km_per_s": 4.1, "lifetime_ps": 75, "percent_of_heat": 5.1}, {"branch": 2, "at": "q = (1/9, 1/9, 0)", "equivalent_wavevectors": 12, "frequency_cm-1": 22, "speed_km_per_s": 2.6, "lifetime_ps": 120, "percent_of_heat": 3.5}, {"branch": 1, "at": "q = (1/9, 1/9, 0)", "equivalent_wavevectors": 12, "frequency_cm-1": 19, "speed_km_per_s": 2.3, "lifetime_ps": 110, "percent_of_heat": 2.4}, {"branch": 2, "at": "q = (1/9, 0, 0)", "equivalent_wavevectors": 6, "frequency_cm-1": 13, "speed_km_per_s": 2.2, "lifetime_ps": 190, "percent_of_heat": 2.3}, {"branch": 1, "at": "q = (1/9, 0, 0)", "equivalent_wavevectors": 6, "frequency_cm-1": 13, "speed_km_per_s": 2.3, "lifetime_ps": 180, "percent_of_heat": 2.2}, {"branch": 3, "at": "q = (1/9, 1/9, 1/9)", "equivalent_wavevectors": 8, "frequency_cm-1": 42, "speed_km_per_s": 4.0, "lifetime_ps": 55, "percent_of_heat": 2.1}, {"branch": 3, "at": "q = (2/9, 1/9, 1/9)", "equivalent_wavevectors": 24, "frequency_cm-1": 59, "speed_km_per_s": 3.4, "lifetime_ps": 28, "percent_of_heat": 2.0}], "heat_capacity_weighted_anharmonic_linewidth_percent_of_frequency": 0.35, "cubic_forces_at_classical_thermal_displacements_percent_of_harmonic": 15, "four_phonon_percent_of_heat_carrying_phonons_scattering": 3, "tunnelling_percent_of_conductivity": 1}, "ground_state": {"method": "r²SCAN", "program": "dft", "energy_above_hull_meV_per_atom": 0, "magnetic_order": "none"}, "notes_on_the_results": {"notes": ["The conductivity would be 4% higher without four-phonon scattering, and 1% lower in the relaxation-time approximation.", "Our own correction for the longest sound waves, which phono3py's mesh samples poorly, gives 10% of the conductivity.", "By the fitted force constants, the lowest optical mode at Γ is 78 cm⁻¹, with 83% of its kinetic energy on Bi and 11% on Se; and the lowest mode of the waves that double the cell, at X, is 55 cm⁻¹, moving the atoms mostly across the wavevector, with 63% of its kinetic energy on Bi, 21% on Rh and 16% on Se.", "A separate calculation of its harmonic spectrum, by frozen waves, found no imaginary mode at its own wavevectors."]}, "run_times": {"this_property": ["Drawing of randomly displaced supercells: 1 s on 4 vCPUs (Intel Xeon).", "r²SCAN single point, 82 runs: from 14 s (60 atoms, 4 k-points) to 76 s (60 atoms, 6 k-points) on 16 vCPUs, summing to 33 min.", "r²SCAN single point, 12 runs (36 atoms): from 28 s (2×2×2 k-mesh) to 39 s (9 k-points) on 4 vCPUs (AMD EPYC), summing to 6.5 min.", "r²SCAN DFPT permittivity and Born charges with their ground state (12 atoms, 250 k-points, further k-points of its own for the field's response): 39 s on 16 vCPUs (AMD EPYC).", "phono3py and FourPhonon, phonon Boltzmann transport with three-phonon scattering and randomly sampled four-phonon processes, after a fit of force constants to given forces (12 atoms, 729 three-phonon q-points): 1.8 min on 16 vCPUs (AMD EPYC).", "Together these used 10 vCPU-hours."]}}